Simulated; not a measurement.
{"formula": "FeTi6N4", "space_group": "Cmcm", "property": "magnetic ground state among collinear orders", "method": {"name": "r²SCAN", "program": "dft", "known_error": "On metals of V to Ni other than oxides and halides in our tests, it told rightly whether a magnet has a net moment or is an antiferromagnet in 82 of 96, made strong magnets' net moments 14% too large on average, and gave moments to 13 of 22 that have no magnetic order. Its competing phases and elements may have used any of our builds. Put on one zero, their energies agreed within 0.13 meV per atom in nine of ten, but about one magnetic run in fifty ended in another state."}, "caution": "Some of these results are doubtful; see the notes after them.", "structure": {"cell": {"a": 2.988, "b": 10.12, "c": 15.78}, "sites": [["Fe", "4c", 0, 0.1636, 0.25], ["Ti", "4a", 0, 0, 0], ["Ti", "4c", 0, 0.8442, 0.25], ["Ti", "8f", 0, 0.2758, 0.0814], ["Ti", "8f", 0, 0.4564, 0.6541], ["N", "8f", 0, 0.0924, 0.621], ["N", "8f", 0, 0.3618, 0.5395]], "relaxed_in": "r²SCAN", "starting_structure": "a calculated one from the Alexandria database"}, "values": {"magnetic_order": "none", "kind_of_order_is_decided_in_this_method": true, "net_moment_μB_per_formula_unit": 0.0, "list_of_orders": [{"order": "no moments", "energy_meV_per_magnetic_atom": 0}, {"order": "spins opposed in all of the Fe–Fe pairs at 5.28 Å (0.9 μB on Fe)", "energy_meV_per_magnetic_atom": 4.0}]}, "ground_state": {"method": "r²SCAN", "program": "dft", "energy_above_hull_meV_per_atom": 43}, "notes_on_the_results": {"notes": ["By their coarse meshes of k-points, the list's energies can be several meV off.", "This is the lowest state found from 13 collinear starts. The list's distances and energies, per Fe, are from rougher runs with fewer k-points, on the structure relaxed from parallel spins. With the two compared states relaxed and with the full k-points, the best magnetic state is antiferromagnetic, with moments of up to 1.1 μB, and lies 3.1 meV per Fe higher."]}}